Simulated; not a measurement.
{"formula": "Pd3Pt4", "space_group": "Immm", "property": "magnetic ground state among collinear orders", "method": {"name": "r²SCAN", "program": "dft", "known_error": "On metals with no moment on V to Ni or in an f shell in our tests, it told rightly whether a magnet has a net moment or is an antiferromagnet in 4 of 7, gave moments to 7 of 18 that have no magnetic order, and made weak magnets' moments several times too large. Its competing phases and elements may have used any of our builds. Put on one zero, their energies agreed within 0.13 meV per atom in nine of ten, but about one magnetic run in fifty ended in another state."}, "notes": ["The moments are spins alone, and a site's is that within a sphere whose radius is about 0.4 of its atom's shortest bond.", "A label such as Pd1 counts that element's sites, in the structure's order.", "The values with spin–orbit coupling rest on a further run, with no atom moved and the spins started along c. All the others leave it out."], "caution": "Some of these results are doubtful; see the notes after them.", "structure": {"cell": {"a": 2.77, "b": 3.942, "c": 19.417}, "sites": [["Pd", "2a", 0, 0, 0], ["Pd", "4i", 0, 0, 0.2859], ["Pt", "4i", 0, 0, 0.143], ["Pt", "4i", 0, 0, 0.428]], "relaxed_in": "r²SCAN", "starting_structure": "a calculated one from the Alexandria database"}, "values": {"magnetic_order": "ferromagnetic", "kind_of_order_is_decided_in_this_method": false, "net_moment_μB_per_formula_unit": 2.66, "magnetisation_T": 0.29, "site_moments_μB": {"Pd1": 0.35, "Pd2": 0.35, "Pt1": 0.44, "Pt2": 0.42}, "spin_polarisation_at_fermi_level_percent": -31, "with_spin_orbit": {"sizes_of_spin_moments_μB": {"Pd": 0.0, "Pt": 0.0}, "net_spin_moment_μB_per_formula_unit": 0.0}, "without_it_on_the_same_k_points": {"sizes_of_spin_moments_μB": {"Pd": 0.31, "Pt": 0.39}, "net_spin_moment_μB_per_formula_unit": 2.4}, "list_of_orders": [{"order": "parallel spins", "energy_meV_per_magnetic_atom": 0}, {"order": "no moments", "energy_meV_per_magnetic_atom": 2.9}]}, "ground_state": {"method": "r²SCAN", "program": "dft", "energy_above_hull_meV_per_atom": 14}, "notes_on_the_results": {"notes": ["By their coarse meshes of k-points, the list's energies can be several meV off.", "The polarisation is averaged over about 0.1 eV, and is negative since it favours the minority spin.", "The magnetic order is undecided, since the lowest states are too close to rank with confidence. One of them has no moments, and the values are for another. DFT often gives a metal weak moments that the real one lacks, so this one's may not be real.", "This is the lowest state found from 35 collinear starts. The list's distances and energies, per Pd or Pt atom, are from rougher runs with fewer k-points, on the structure relaxed from parallel spins. With the two compared states relaxed and with the full k-points, the best other state lies 3.4 meV per Pd or Pt atom higher.", "Its states at the Fermi level have no value with spin–orbit coupling, since the ground state and the further runs with it and without it don't all have the same net moment, which may or may not be the coupling's doing.", "The moments vanish in a run with spin–orbit coupling, so the magnetic order that is given may exist only without it."]}}